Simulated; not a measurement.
{"formula": "Ca2NiCu3Ga4", "space_group": "P-4m2", "property": "relaxed structure and formation energy", "method": {"name": "r²SCAN", "program": "dft", "known_error": "On alloys and other crystals with few anions or none in our tests, it missed measured formation enthalpies by 0.05 eV per atom and volumes by 1.5% on average. Its competing phases and elements may have used any of our builds. Put on one zero, their energies agreed within 0.13 meV per atom in nine of ten, but about one magnetic run in fifty ended in another state."}, "notes": ["A learned potential took the relaxation's first steps, and DFT finished it. No distortion of lower symmetry was looked for, except any that an order of spins or orbitals brings, so the crystal may be unstable against one.", "The hull is built from a list of measured and predicted phases of these elements, in the same method. Most of those were relaxed by a learned potential and then loosely by DFT, which in a few left the potential's cell as it was.", "In our tests the cohesive energies of 22 transition metals missed by 0.4 eV per atom on average, and a compound carries its elements' errors in proportion.", "The states at the Fermi level are averaged over about 0.1 eV.", "A label such as Cu1 counts that element's sites, in the structure's order.", "The formation energy is relative to fcc Ca, ferromagnetic fcc Ni, fcc Cu and α-Ga.", "Our list of phases has no other structure of this formula, so none was compared."], "structure": {"cell": {"a": 4.099, "c": 10.206}, "sites": [["Ca", "2g", 0, 0.5, 0.246], ["Ni", "1a", 0, 0, 0], ["Cu", "1b", 0.5, 0.5, 0], ["Cu", "2g", 0, 0.5, 0.6379], ["Ga", "1c", 0.5, 0.5, 0.5], ["Ga", "1d", 0, 0, 0.5], ["Ga", "2g", 0, 0.5, 0.8787]], "relaxed_in": "r²SCAN", "before_relaxation": {"source": "a calculated one from the Alexandria database", "space_group": "P-4m2", "cell": {"a": 4.123, "c": 10.42}, "sites": [["Ca", "2g", 0, 0.5, 0.2482], ["Ni", "1a", 0, 0, 0], ["Cu", "1b", 0.5, 0.5, 0], ["Cu", "2g", 0, 0.5, 0.6387], ["Ga", "1c", 0.5, 0.5, 0.5], ["Ga", "1d", 0, 0, 0.5], ["Ga", "2g", 0, 0.5, 0.8752]]}}, "values": {"formation_energy_eV_per_atom": -0.362, "energy_above_hull_meV_per_atom": 36, "cohesive_energy_eV_per_atom": 3.55, "band_gap_eV": 0.0, "states_at_fermi_level_per_eV_per_atom": 0.45, "unenhanced_sommerfeld_coefficient_mJ_per_K2_per_mol_of_atoms": 1.07, "density_g_per_cm3": 5.89, "volume_Å3_per_atom": 17.15, "magnetic_order": "none", "dimensions_of_bonding": 3, "is_polar": false, "nearest_neighbours_Å": {"Cu–Ga": 2.39, "Ni–Ga": 2.39, "Ca–Cu": 3.13}, "neighbours": {"Ca": "6 Cu (4 at 3.13 and 2 at 3.24 Å), 8 Ga (4 at 3.17 and 4 at 3.30 Å) and 2 Ni at 3.24 Å", "Ni": "4 Ga at 2.39 Å, 4 Cu at 2.90 Å and 4 Ca at 3.24 Å [distorted cuboctahedron]", "Cu1": "4 Ga at 2.39 Å, 4 Ni at 2.90 Å and 4 Ca at 3.24 Å [distorted cuboctahedron]", "Cu2": "5 Ga (1 at 2.46 and 4 at 2.49 Å) and 4 Ca at 3.13 Å", "Ga1 and Ga2": "4 Cu at 2.49 Å, 4 Ga at 2.90 Å and 4 Ca at 3.30 Å [distorted cuboctahedron]", "Ga3": "2 Ni at 2.39 Å, 3 Cu (2 at 2.39 and 1 at 2.46 Å) and 4 Ca at 3.17 Å"}, "lowest_mixture_of_other_formulas": [{"formula": "CaGa2", "space_group": "P6_3/mmc", "share_of_atoms": 0.3, "formation_energy_eV_per_atom": -0.601, "structure_is_from": "the Materials Project"}, {"formula": "CaCu4Ga", "space_group": "Cmmm", "share_of_atoms": 0.3, "formation_energy_eV_per_atom": -0.212, "structure_is_by_analogy": true}, {"formula": "CaNi2Ga3", "space_group": "Cmcm", "share_of_atoms": 0.3, "formation_energy_eV_per_atom": -0.514, "structure_is_from": "the Materials Project"}, {"formula": "Cu", "share_of_atoms": 0.1}], "energy_above_that_mixture_meV_per_atom": 36}, "notes_on_the_results": {"notes": ["No lower state came from starting with parallel or opposed spins."]}, "run_times": {"relaxation_and_ground_state": ["The learned potential PET-OMat, first guess at the structure, which DFT may not use (10 atoms): 8 s on 4 vCPUs (AMD EPYC).", "r²SCAN single point, 10 runs: from 13 s (10 atoms, 196 k-points, light settings) to 68 s (20 atoms, 100 k-points, spin-polarised, light settings) on 4 vCPUs (AMD EPYC), summing to 5.1 min.", "r²SCAN single point (20 atoms, 128 k-points, spin-polarised, light settings): 34 s on 16 vCPUs (AMD EPYC).", "r²SCAN relaxation, 2 runs (10 atoms, 5 steps): 15 s (256 k-points) and 20 s (576 k-points) on 16 vCPUs (AMD EPYC).", "r²SCAN single point with band energies (10 atoms, 256 k-points, bands at 148 k-points): 17 s on 16 vCPUs (AMD EPYC).", "Together these used 44 vCPU-minutes."]}}